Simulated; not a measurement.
{"formula": "LiP5", "space_group": "Pna2_1", "property": "effective masses", "method": {"name": "r²SCAN without spin–orbit coupling or phonons, as the bare bands' conductivity masses, averaged over each edge's carriers at 300 K", "program": "The DFT code and BoltzTraP2 26.3.1", "known_error": "In our tests against HSE06 with spin–orbit coupling, r²SCAN's mean masses were 8% off for the electrons of 12 semiconductors and 13% off for the holes of nine, which were mostly too light."}, "notes": ["A carrier's mass is the harmonic mean over directions.", "The distance to the next band is the least at one k-point, among the states within 0.1 eV of the edge.", "Coordinates of k are in the reciprocal axes of the conventional cell.", "The remaining notes are on the crystal's structure and ground state.", "The gap in r²SCAN is typically 20 to 30% too narrow, by our tests."], "values": {"electron_mass_mₑ": 0.47, "electron_masses_by_direction_mₑ": {"along c": 0.26, "along b": 0.64, "along a": 1.0}, "electron_density_of_states_mass_mₑ": 1.2, "effective_density_of_conduction_states_at_300_K_per_cm3": 3.5e+19, "conduction_bottom_at": "near k = (0.21, 0.36, 0)", "distance_to_the_next_conduction_band_eV": 0.0, "hole_mass_mₑ": 0.73, "hole_masses_by_direction_mₑ": {"along b": 0.55, "along a": 0.81, "along c": 0.91}, "hole_density_of_states_mass_mₑ": 1.8, "effective_density_of_valence_states_at_300_K_per_cm3": 6.1e+19, "valence_top_at": "near k = (0.21, 0.36, 0)", "distance_to_the_next_valence_band_eV": 0.0}, "structure": {"cell": {"a": 10.52, "b": 6.689, "c": 6.588}, "sites": [["Li", "4a", 0.0781, 0.0373, 0], ["P", "4a", 0.0854, 0.5836, 0.3738], ["P", "4a", 0.0927, 0.5953, 0.858], ["P", "4a", 0.1304, 0.1105, 0.6306], ["P", "4a", 0.1915, 0.4459, 0.1154], ["P", "4a", 0.1919, 0.4214, 0.6154]], "relaxed_in": "r²SCAN", "starting_structure": "a measured one from the Crystallography Open Database"}, "ground_state": {"method": "r²SCAN", "program": "dft", "energy_above_hull_meV_per_atom": 13, "magnetic_order": "none"}, "run_times": {"this_property": ["r²SCAN single point with band energies, 6 runs (24 atoms, 24 k-points): from 9 s (bands at 30 k-points) to 50 s (bands at 320 k-points) on 16 vCPUs (AMD EPYC), summing to 3.4 min.", "r²SCAN single point with band energies (24 atoms, 24 k-points, bands at 1 k-point): 13 s on 4 vCPUs (AMD EPYC).", "BoltzTraP2, band interpolation and Boltzmann transport (24 atoms, 8 bands, 664 irreducible k-points): 11 s on 4 vCPUs (Intel Xeon).", "Together these used 56 vCPU-minutes."]}}